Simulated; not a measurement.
{"formula": "Zr5Ge3", "space_group": "P6_3/mcm", "property": "electric field gradients and quadrupole couplings", "method": {"name": "r²SCAN", "program": "dft", "known_error": "In our tests on 74 crystals, 83 quadrupole couplings of various elements lay typically 10% from the measured ones, and within 25% four times in five, though small ones can be far off."}, "notes": ["The gradients are for atoms at rest. Vzz is the tensor's principal value of largest size. A coupling is the size of eQVzz/h, for the isotope's tabulated quadrupole moment Q (Stone, IAEA, INDC(NDS)-0833, 2021). A site's number counts its element's sites in the structure's order."], "caution": "Some of these results are doubtful; see the notes after them.", "structure": {"cell": {"a": 8.085, "c": 5.613}, "sites": [["Zr", "4d", "1/3", "2/3", 0], ["Zr", "6g", 0.2541, 0, 0.25], ["Ge", "6g", 0.6126, 0, 0.25]], "relaxed_in": "r²SCAN", "starting_structure": "a calculated one from the Materials Project"}, "values": {"sites": {"Zr1": {"Vzz_1e21_V_per_m2": 3.7, "asymmetry": 0.0, "isotope": "91Zr", "quadrupole_coupling_size_MHz": 15.7, "highest_NQR_line_MHz": 4.72}, "Zr2": {"Vzz_1e21_V_per_m2": -7.32, "asymmetry": 0.15, "isotope": "91Zr", "quadrupole_coupling_size_MHz": 31.2, "highest_NQR_line_MHz": 9.31}, "Ge": {"Vzz_1e21_V_per_m2": 7.06, "asymmetry": 0.69, "Vzz_axis": "along c", "isotope": "73Ge", "quadrupole_coupling_size_MHz": 33.5, "highest_NQR_line_MHz": 5.35}}}, "ground_state": {"method": "r²SCAN", "program": "dft", "energy_above_hull_meV_per_atom": 0, "magnetic_order": "none"}, "notes_on_the_results": {"notes": ["By Löwdin's projections, Ge's p orbital along the axis of Vzz holds 1.02 electrons, and the two across it 1.11 each on average. These counts move charge from anions to cations, so they compare only between sites with like neighbours, and to about 0.03 electron. So small an imbalance says little about the gradient.", "At Zr1 and Zr2, a coarser mesh of k-points may change the gradient by up to a quarter, or by 0.04 × 10²¹ V/m² where it is small."]}, "run_times": {"this_property": ["r²SCAN single point with electric field gradients (16 atoms, 768 k-points): 15 s on 16 vCPUs (Intel Xeon).", "r²SCAN single point with electric field gradients (16 atoms, 324 k-points): 19 s on 4 vCPUs (AMD EPYC).", "r²SCAN single point (16 atoms, 324 k-points): 28 s on 4 vCPUs (AMD EPYC).", "Together these used 7.1 vCPU-minutes."]}}